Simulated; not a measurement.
{"formula": "K2ZrRe2N6", "space_group": "C2/m", "property": "relaxed structure and formation energy", "method": {"name": "r²SCAN", "program": "our DFT code", "known_error": "On compounds other than oxides and halides in our tests, it missed measured formation enthalpies by 0.06 eV per atom and volumes by 1.6% on average. Its competing phases and elements may have used any of our builds. Put on one zero, their energies agreed within 0.13 meV per atom in nine of ten, but about one magnetic run in fifty ended in another state."}, "notes": ["A learned potential took the relaxation's first steps, and DFT finished it. No distortion of lower symmetry was looked for, except any that an order of spins or orbitals brings, so the crystal may be unstable against one.", "The values with spin–orbit coupling rest on a further run, with no atom moved. All the others leave it out. In our tests on six compounds, our DFT code and VASP differed by 0.01 eV per atom on average in the coupling's effect on the formation energy.", "The hull is built from a list of measured and predicted phases of these elements, in the same method. Most of those were relaxed by a learned potential and then loosely by DFT, which in a few left the potential's cell as it was.", "In our tests the cohesive energies of 22 transition metals missed by 0.4 eV per atom on average, and a compound carries its elements' errors in proportion.", "A label such as N1 counts that element's sites, in the structure's order.", "The formation energy is relative to bcc K, ω-Zr (lower in r²SCAN than its usual form), hcp Re and N₂ molecules.", "Our list of phases has no other structure of this formula, so none was compared."], "values": {"formation_energy_eV_per_atom": -0.625, "energy_above_hull_meV_per_atom": 40, "cohesive_energy_eV_per_atom": 5.28, "band_gap_eV": 0.75, "gap_is_direct": false, "least_direct_gap_eV": 1.34, "density_g_per_cm3": 5.41, "volume_Å3_per_atom": 17.48, "magnetic_order": "none", "formation_energy_with_spin_orbit_eV_per_atom": -0.613, "band_gap_with_spin_orbit_eV": 0.73, "least_direct_gap_with_spin_orbit_eV": 1.32, "dimensions_of_bonding": 3, "is_polar": false, "nearest_neighbours_Å": {"Re–N": 1.76, "Zr–N": 2.19, "K–N": 3.04}, "neighbours": {"K": "10 N at 3.04 to 3.59 Å and 3 Re (1 at 3.48 and 2 at 3.51 Å) [2 more N at 3.75 Å]", "Zr": "6 N (4 at 2.19 and 2 at 2.20 Å) [ZrN₆ octahedron]", "Re": "3 N (1 at 1.76 and 2 at 1.77 Å) and 1 Re at 2.66 Å [ReN₃, with angles of 114°]", "N1": "1 Re at 1.76 Å, 1 Zr at 2.20 Å (Re–N–Zr 167°) and 4 K (2 at 3.13, 1 at 3.48 and 1 at 3.59 Å)", "N2": "1 Re at 1.77 Å, 1 Zr at 2.19 Å (Re–N–Zr 154°) and 3 K (1 at 3.04, 1 at 3.14 and 1 at 3.23 Å)"}, "shortest_distances_of_other_pairs_Å": {"Zr–Re": 3.86, "K–K": 3.94, "K–Zr": 3.97}, "lowest_mixture_of_other_formulas": [{"formula": "K2ReN3", "space_group": "Cmce", "share_of_atoms": 0.545, "formation_energy_eV_per_atom": -0.489, "structure_is_by_analogy": true}, {"formula": "Zr3N4", "space_group": "Pnma", "share_of_atoms": 0.212, "formation_energy_eV_per_atom": -1.806, "structure_is_from": "the Materials Project"}, {"formula": "N2", "space_group": "Pa-3", "share_of_atoms": 0.121, "formation_energy_eV_per_atom": -0.016, "structure_is_from": "the Materials Project"}, {"formula": "Re3N", "space_group": "P-6m2", "share_of_atoms": 0.121, "formation_energy_eV_per_atom": -0.103, "structure_is_from": "the Materials Project"}], "energy_above_that_mixture_meV_per_atom": 40}, "structure": {"cell": {"a": 10.489, "b": 6.049, "c": 7.057, "beta": 120.82}, "sites": [["K", "4i", 0.2185, 0, 0.6772], ["Zr", "2a", 0, 0, 0], ["Re", "4i", 0.4359, 0, 0.2812], ["N", "4i", 0.2447, 0, 0.1894], ["N", "8j", -0.0004, 0.2546, 0.7786]], "relaxed_in": "r²SCAN", "before_relaxation": {"source": "a calculated one from the Alexandria database", "space_group": "C2/m", "cell": {"a": 10.597, "b": 6.115, "c": 7.138, "beta": 120.23}, "sites": [["K", "4i", 0.2243, 0, 0.6823], ["Zr", "2a", 0, 0, 0], ["Re", "4i", 0.4315, 0, 0.2822], ["N", "4i", 0.2419, 0, 0.2001], ["N", "8j", 0.0081, 0.2547, 0.7858]]}}, "notes_on_the_results": {"notes": ["Through its 6 N, Zr shares corners with 6 Re. Through its 3 N, Re shares corners with 3 Zr. That count leaves out K.", "No moments survive from a start with parallel spins.", "The band gap is indirect, from Γ to the zone-boundary point k = (0.5, 0.5, 0). The least direct gap lies at the zone-boundary point k = (0.5, 0.5, 0). Here k is in the reciprocal axes of the conventional cell.", "At its size, the gap in r²SCAN is typically 20 to 40% too narrow, by our tests, and can be under half the real one."]}, "run_times": {"relaxation_and_ground_state": ["The learned potential PET-MAD, first guess at the structure, which DFT may not use (11 atoms): 14 s on 4 vCPUs (AMD EPYC).", "Our DFT code, r²SCAN single point, 3 runs (11 atoms): from 7 s (60 k-points) to 20 s (6×6×6 k-mesh) on 4 vCPUs (Intel Xeon), summing to 45 s.", "Our DFT code, r²SCAN relaxation, 2 runs (11 atoms): 10 s (192 k-points, 2 steps) and 15 s (100 k-points, 10 steps) on 16 vCPUs (Intel Xeon).", "Our DFT code, r²SCAN single point with band energies (11 atoms, 5×5×5 k-mesh, bands at 199 k-points): 9 s on 16 vCPUs (Intel Xeon).", "Our DFT code, r²SCAN single point with band energies, 2 runs (11 atoms, 5×5×5 k-mesh): 10 s (bands at 31 k-points) and 15 s (bands at 17 k-points) on 4 vCPUs (Intel Xeon).", "Our DFT code, r²SCAN+SOC single point with band energies (11 atoms, 60 k-points, bands at 10 k-points): 26 s on 16 vCPUs (Intel Xeon).", "Together these used 22 vCPU-minutes."]}}